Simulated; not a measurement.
{"formula": "KCe2I6", "space_group": "P-31m", "property": "band gap", "method": {"name": "HSE06, without phonons or spin–orbit coupling", "program": "dft", "known_error": "We have no test on such magnets, and in our tests on 44 magnetic insulators of 3d metals HSE06 missed the measured gap by 0.7 eV on average."}, "notes": ["Whether the gap is direct is judged in the zone of the magnetic cell, which is 4 times as large as the crystal's primitive cell and folds its bands.", "Spin–orbit coupling, which is left out, may narrow this gap.", "In our tests on 207 iodides, it took 0.2 eV off the gap in the median, and up to 0.5.", "The remaining notes are on the crystal's structure and ground state.", "r²SCAN+U can choose the wrong magnetic order, or give one to a crystal that really has none."], "caution": "The crystal's structure or ground state is in some doubt; see the notes after the results.", "structure": {"cell": {"a": 8.246, "c": 7.63}, "sites": [["K", "1a", 0, 0, 0], ["Ce", "2d", "1/3", "2/3", 0.5], ["I", "6k", 0.3593, 0, 0.2566]], "relaxed_in": "r²SCAN+U (U = 1 eV on Ce)", "starting_structure": "a calculated one from the Alexandria database"}, "values": {"band_gap_eV": 0.79, "gap_type": "indirect", "least_direct_gap_eV": 0.82, "band_gap_with_spin_orbit_eV": null, "sizes_of_the_largest_moments_within_atomic_spheres_μB": {"Ce": 1.29}}, "ground_state": {"method": "r²SCAN+U", "program": "dft", "energy_above_hull_meV_per_atom": 18, "band_gap_eV": 0.15, "band_gap_with_spin_orbit_eV": 0.15, "magnetic_order": "antiferromagnetic"}, "notes_on_the_results": {"notes": ["HSE06 with spin–orbit coupling isn't set up here for magnets. The change that the coupling makes in r²SCAN+U would leave a gap of 0.79 eV, but what it does to this partly filled shell there needn't hold in HSE06.", "The remaining notes are on the crystal's structure and ground state.", "An order of the f orbitals strains the crystal by up to 0.5% and shifts atoms by up to 0.06 Å, which is averaged out in the structure that is given.", "The ground state's band edges weren't searched for again with spin–orbit coupling, so its gap with that may be too wide."]}, "run_times": {"this_property": ["HSE06 single point with band energies, with its SCF unconverged, 2 runs (36 atoms, 4 k-points, bands at 1 k-point, spin-polarised): 13 to 26 min each on 32 vCPUs (Intel Xeon).", "PBEsol+U single point, 2 runs (36 atoms, 2 k-points, spin-polarised): 90 s to 11 min each on 16 vCPUs (Intel Xeon).", "PBEsol+U search for the lowest filling of the orbitals (36 atoms, 2 k-points, spin-polarised, light settings): 11 min on 16 vCPUs (Intel Xeon).", "HSE06 single point with band energies, 2 runs (36 atoms, 4 k-points, spin-polarised): 3.7 h (bands at 1 k-point) and 15 h (bands at 7 k-points) on 32 vCPUs (Intel Xeon).", "Together these used 613 vCPU-hours."]}}